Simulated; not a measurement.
{"formula": "Mg3RuIr2Sn3", "space_group": "P-62m", "property": "Mössbauer parameters", "of": {"nucleus": "119Sn"}, "method": {"name": "r²SCAN", "program": "dft", "known_error": "In our tests its isomer shifts missed 27 measured ones by 0.12 mm/s on average, and its splittings were typically a quarter off, and too large for tin(II)."}, "notes": ["The parameters are for atoms at rest. Velocities are for the γ ray of 23.87 keV. The splitting has the sign of eQVzz, for the excited level's tabulated quadrupole moment Q of −132 mb (Stone, IAEA, INDC(NDS)-0833, 2021).", "The isomer shift is against CaSnO₃ or SnO₂, from the density at the nucleus by a straight line that is fitted to the measured shifts of 27 sites. How well it ranks similar crystals hasn't been tested.", "Spin–orbit coupling is left out, which can move the gradients at and beside Ir and Sn. In our tests it moved some heavy elements' by next to nothing, and Bi's in Bi₂Se₃ by over half.", "Where the asymmetry is near 1, the signs and Vzz's axis say little."], "values": {"sites": {"Sn": {"isomer_shift_mm_per_s": 1.67, "quadrupole_splitting_mm_per_s": -1.17, "Vzz_1e21_V_per_m2": 12.5, "asymmetry": 0.91, "Vzz_axis": "along c"}}}, "structure": {"cell": {"a": 7.547, "c": 3.252}, "sites": [["Mg", "3f", 0.3853, 0, 0], ["Ru", "1a", 0, 0, 0], ["Ir", "2d", "1/3", "2/3", 0.5], ["Sn", "3g", 0.7158, 0, 0.5]], "relaxed_in": "r²SCAN", "starting_structure": "a calculated one from the Alexandria database"}, "ground_state": {"method": "r²SCAN", "program": "dft", "energy_above_hull_meV_per_atom": 49, "magnetic_order": "none"}, "notes_on_the_results": {"notes": ["By Löwdin's projections, Sn's valence shell holds 1.48 s and 3.09 p electrons, of which the p orbital along the axis of Vzz holds 0.90 electrons, and the two across it 1.09 each on average. These counts move charge from anions to cations, so they compare only between sites with like neighbours, and to about 0.03 electron. In our tests an imbalance of under 0.2 electron followed the gradient poorly. In a few test crystals an s electron was worth about +3.6 mm/s of shift, and a p electron −0.4."]}, "run_times": {"this_property": ["r²SCAN single point with electric field gradients (9 atoms, 3,025 k-points): 21 s on 16 vCPUs (AMD EPYC).", "r²SCAN single point with electric field gradients (9 atoms, 1,620 k-points): 36 s on 4 vCPUs (AMD EPYC).", "r²SCAN single point (9 atoms, 735 k-points): 28 s on 4 vCPUs (AMD EPYC).", "Together these used 9.9 vCPU-minutes."]}}